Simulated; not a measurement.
{"series": "The ions of Mo(NtBu)ₙH, in the gas", "what_changes": "the number of NtBu ligands, n", "about": "These values are gathered from the members' own records, and the series may have further members that aren't given here. A pair of members is compared in the methods that have both. The methods disagree on it if two put it in opposite orders, each by more than any stated margin, and it's otherwise too close to tell if one is within that margin. Signs are counted likewise. A percentage is null where the mean size is within the margin. Agreement between methods doesn't show that they're right.", "quantities": [{"quantity": "the vertical ionisation energy, in eV", "methods_and_checks": ["Single points in PySCF, in a triple-zeta basis with diffuse functions (quadruple zeta for CCSD(T)), on ωB97X-D3(BJ) structures, with a shared spin–orbit shift and, unless the value is vertical, zero-point energy. A member may never have been made. The check that follows covers only the members that are marked as within it. On 24 measured vertical ionisation energies of transition metals' compounds (d⁰ and d¹⁰ halides and oxides, metallocenes and two carbonyls), ωB97M-V is off by a mean of 0.22 eV (2.3%), which passes the limit of 5% that was set beforehand, as do its trends."], "members": [{"member": "MoH", "ωB97M-V": 7.49, "PBE0-D3(BJ)": 7.72, "r²SCAN-D4": 7.92, "B2GP-PLYP-D3(BJ)": 7.57, "CCSD(T)": 7.65}, {"member": "Mo(NtBu)H", "note": "In the reference determinant of CCSD(T), Mo(NtBu)H⁺ at the neutral's structure is a mixture of spins (⟨S²⟩ is 2.19, against 2.00 for a pure triplet), which makes CCSD(T) and B2GP-PLYP-D3(BJ) less sure.", "ωB97M-V": 7.42, "PBE0-D3(BJ)": 7.47, "r²SCAN-D4": 7.52, "B2GP-PLYP-D3(BJ)": 7.56, "CCSD(T)": 7.49}, {"member": "Mo(NtBu)2H", "ωB97M-V": 7.08, "PBE0-D3(BJ)": 6.96, "r²SCAN-D4": 6.89, "B2GP-PLYP-D3(BJ)": 6.6}], "agreement": {"margin": 0.05, "all methods": {"on_each_member's_sign": {"agree": 3, "disagree": 0}, "on_each_pair's_order": {"agree": 2, "disagree": 0, "too_close_to_tell": 1}}, "PBE0-D3(BJ) against ωB97M-V": {"on_each_member's_sign": {"agree": 3, "disagree": 0}, "on_each_pair's_order": {"agree": 3, "disagree": 0}, "mean_difference": 0.0533, "mean_absolute_difference_as_percent_of_the_mean_size": 1.8, "mean_absolute_difference_in_changes_between_members_as_percent_of_their_mean_size": 85.4}, "r²SCAN-D4 against ωB97M-V": {"on_each_member's_sign": {"agree": 3, "disagree": 0}, "on_each_pair's_order": {"agree": 3, "disagree": 0}, "mean_difference": 0.113, "mean_absolute_difference_as_percent_of_the_mean_size": 3.3, "mean_absolute_difference_in_changes_between_members_as_percent_of_their_mean_size": 151.2}, "B2GP-PLYP-D3(BJ) against ωB97M-V": {"on_each_member's_sign": {"agree": 3, "disagree": 0}, "on_each_pair's_order": {"agree": 2, "disagree": 0, "too_close_to_tell": 1}, "mean_difference": -0.0867, "mean_absolute_difference_as_percent_of_the_mean_size": 3.2, "mean_absolute_difference_in_changes_between_members_as_percent_of_their_mean_size": 151.2}, "CCSD(T) against ωB97M-V": {"on_each_member's_sign": {"agree": 2, "disagree": 0}, "on_each_pair's_order": {"agree": 1, "disagree": 0}, "mean_difference": 0.115, "mean_absolute_difference_as_percent_of_the_mean_size": 1.5, "mean_absolute_difference_in_changes_between_members_as_percent_of_their_mean_size": 128.6}}}, {"quantity": "the adiabatic ionisation energy, in eV", "methods_and_checks": ["Single points in PySCF, in a triple-zeta basis with diffuse functions (quadruple zeta for CCSD(T)), on ωB97X-D3(BJ) structures, with a shared spin–orbit shift and, unless the value is vertical, zero-point energy. A member may never have been made. Each ion has the lowest form that any start reached. Other isomers weren't searched for, and may lie lower. The check that follows covers only the members that are marked as within it. On 23 measured adiabatic ionisation energies of transition metals' compounds (small oxides, carbonyls, Cp compounds and three monofluorides), ωB97M-V is off by a mean of 0.22 eV (2.9%), which passes the limit of 5% that was set beforehand, as do its trends."], "members": [{"member": "MoH", "ωB97M-V": 7.48, "PBE0-D3(BJ)": 7.71, "r²SCAN-D4": 7.92, "B2GP-PLYP-D3(BJ)": 7.56, "CCSD(T)": 7.65}, {"member": "Mo(NtBu)H", "note": "In the reference determinant of B2GP-PLYP-D3(BJ), Mo(NtBu)H⁺ is a mixture of spins (⟨S²⟩ is 2.32, against 2.00 for a pure triplet), which makes B2GP-PLYP-D3(BJ) less sure.", "ωB97M-V": 6.51, "PBE0-D3(BJ)": 6.47, "r²SCAN-D4": 6.46, "B2GP-PLYP-D3(BJ)": 6.44, "CCSD(T)": 6.46}, {"member": "Mo(NtBu)2H", "ωB97M-V": 6.64, "PBE0-D3(BJ)": 6.49, "r²SCAN-D4": 6.48, "B2GP-PLYP-D3(BJ)": 6.18}], "agreement": {"margin": 0.05, "all methods": {"on_each_member's_sign": {"agree": 3, "disagree": 0}, "on_each_pair's_order": {"agree": 2, "disagree": 1}}, "PBE0-D3(BJ) against ωB97M-V": {"on_each_member's_sign": {"agree": 3, "disagree": 0}, "on_each_pair's_order": {"agree": 2, "disagree": 0, "too_close_to_tell": 1}, "mean_difference": 0.0133, "mean_absolute_difference_as_percent_of_the_mean_size": 2.0, "mean_absolute_difference_in_changes_between_members_as_percent_of_their_mean_size": 39.2}, "r²SCAN-D4 against ωB97M-V": {"on_each_member's_sign": {"agree": 3, "disagree": 0}, "on_each_pair's_order": {"agree": 2, "disagree": 0, "too_close_to_tell": 1}, "mean_difference": 0.0767, "mean_absolute_difference_as_percent_of_the_mean_size": 3.2, "mean_absolute_difference_in_changes_between_members_as_percent_of_their_mean_size": 61.9}, "B2GP-PLYP-D3(BJ) against ωB97M-V": {"on_each_member's_sign": {"agree": 3, "disagree": 0}, "on_each_pair's_order": {"agree": 2, "disagree": 1}, "mean_difference": -0.15, "mean_absolute_difference_as_percent_of_the_mean_size": 3.0, "mean_absolute_difference_in_changes_between_members_as_percent_of_their_mean_size": 55.7}, "CCSD(T) against ωB97M-V": {"on_each_member's_sign": {"agree": 2, "disagree": 0}, "on_each_pair's_order": {"agree": 1, "disagree": 0}, "mean_difference": 0.06, "mean_absolute_difference_as_percent_of_the_mean_size": 1.6, "mean_absolute_difference_in_changes_between_members_as_percent_of_their_mean_size": 22.7}}}, {"quantity": "the adiabatic electron affinity, in eV", "methods_and_checks": ["Single points in PySCF, in a triple-zeta basis with diffuse functions (quadruple zeta for CCSD(T)), on ωB97X-D3(BJ) structures, with a shared spin–orbit shift and, unless the value is vertical, zero-point energy. A member may never have been made. Each ion has the lowest form that any start reached. Other isomers weren't searched for, and may lie lower. The check that follows covers only the members that are marked as within it. On 36 measured adiabatic electron affinities of transition metals' compounds (mostly oxides and carbonyls, with only two halides), ωB97M-V is off by a mean of 0.20 eV (9.8%), which passes the limit of 12% that was set beforehand, as do its trends."], "members": [{"member": "MoH", "note": "The methods disagree on the spin of MoH⁻: the septet is lower in PBE0-D3(BJ) and r²SCAN-D4, by up to 0.05 eV. The relaxed MoH⁻ is taken as the quintet in every method. In the reference determinant of CCSD(T), MoH⁻ is a mixture of spins (⟨S²⟩ is 6.57, against 6.00 for a pure quintet), which makes CCSD(T) and B2GP-PLYP-D3(BJ) less sure.", "ωB97M-V": 0.53, "PBE0-D3(BJ)": 0.35, "r²SCAN-D4": 0.36, "B2GP-PLYP-D3(BJ)": 0.41, "CCSD(T)": 0.57}, {"member": "Mo(NtBu)H", "note": "The methods disagree on the spin of Mo(NtBu)H⁻: the quintet is lower in PBE0-D3(BJ) and r²SCAN-D4, by up to 0.15 eV. The relaxed Mo(NtBu)H⁻ is taken as the triplet in every method. In the reference determinant of B2GP-PLYP-D3(BJ), Mo(NtBu)H⁻ is a mixture of spins (⟨S²⟩ is 2.41, against 2.00 for a pure triplet), which makes B2GP-PLYP-D3(BJ) less sure.", "ωB97M-V": 0.91, "PBE0-D3(BJ)": 0.64, "r²SCAN-D4": 0.6, "B2GP-PLYP-D3(BJ)": 0.81, "CCSD(T)": 0.93}, {"member": "Mo(NtBu)2H", "note": "The singlet of Mo(NtBu)2H⁻ lies too close to its triplet to be sure of its spin.", "ωB97M-V": 1.4, "PBE0-D3(BJ)": 1.28, "r²SCAN-D4": 1.22, "B2GP-PLYP-D3(BJ)": 1.01}], "agreement": {"margin": 0.05, "all methods": {"on_each_member's_sign": {"agree": 3, "disagree": 0}, "on_each_pair's_order": {"agree": 3, "disagree": 0}}, "PBE0-D3(BJ) against ωB97M-V": {"on_each_member's_sign": {"agree": 3, "disagree": 0}, "on_each_pair's_order": {"agree": 3, "disagree": 0}, "mean_difference": -0.19, "mean_absolute_difference_as_percent_of_the_mean_size": 20.1, "mean_absolute_difference_in_changes_between_members_as_percent_of_their_mean_size": 17.2}, "r²SCAN-D4 against ωB97M-V": {"on_each_member's_sign": {"agree": 3, "disagree": 0}, "on_each_pair's_order": {"agree": 3, "disagree": 0}, "mean_difference": -0.22, "mean_absolute_difference_as_percent_of_the_mean_size": 23.2, "mean_absolute_difference_in_changes_between_members_as_percent_of_their_mean_size": 16.1}, "B2GP-PLYP-D3(BJ) against ωB97M-V": {"on_each_member's_sign": {"agree": 3, "disagree": 0}, "on_each_pair's_order": {"agree": 3, "disagree": 0}, "mean_difference": -0.203, "mean_absolute_difference_as_percent_of_the_mean_size": 21.5, "mean_absolute_difference_in_changes_between_members_as_percent_of_their_mean_size": 33.3}, "CCSD(T) against ωB97M-V": {"on_each_member's_sign": {"agree": 2, "disagree": 0}, "on_each_pair's_order": {"agree": 1, "disagree": 0}, "mean_difference": 0.03, "mean_absolute_difference_as_percent_of_the_mean_size": 4.2, "mean_absolute_difference_in_changes_between_members_as_percent_of_their_mean_size": 5.3}}}, {"quantity": "the peak of the total cross section for ionisation by electrons, in Å²", "methods_and_checks": ["The binary-encounter-Bethe (BEB) model, on PySCF's Hartree–Fock orbitals with its threshold moved to DFT's ionisation energy, or on G₀W₀'s levels from ωB97X-D3(BJ). Both have core potentials beyond Ne. On 1 measured peak cross section of a transition metal's compound, BEB on Hartree–Fock's levels is off by 0.30 Å² (2.0%), but that is too few to judge."], "members": [{"member": "MoH", "BEB on Hartree–Fock's levels": 6.71, "BEB on G₀W₀'s levels": 7.72}, {"member": "Mo(NtBu)H", "BEB on Hartree–Fock's levels": 17.8, "BEB on G₀W₀'s levels": 20.6}, {"member": "Mo(NtBu)2H", "BEB on Hartree–Fock's levels": 29.4, "BEB on G₀W₀'s levels": 34.5}], "agreement": {"BEB on G₀W₀'s levels against BEB on Hartree–Fock's levels": {"on_each_member's_sign": {"agree": 3, "disagree": 0}, "on_each_pair's_order": {"agree": 3, "disagree": 0}, "mean_difference": 2.97, "mean_absolute_difference_as_percent_of_the_mean_size": 16.5, "mean_absolute_difference_in_changes_between_members_as_percent_of_their_mean_size": 18.0}}}, {"quantity": "the mean static electronic polarisability, in Å³", "methods_and_checks": ["ωB97M-V without its VV10 term, in PySCF, with all electrons in x2c-TZVPPall and diffuse functions. The polarisability is the electronic part alone, from the dipole in small static fields. The check that follows covers only the members that are marked as within it. On 16 measured polarisabilities (of hydrides, halides, three metallocenes and OsO4), ωB97M-V is off by a mean of 0.31 Å³ (3.6%), which passes the limit of 6% that was set beforehand, as do its trends."], "members": [{"member": "MoH", "ωB97M-V": 10.1}, {"member": "Mo(NtBu)H", "ωB97M-V": 17.2}, {"member": "Mo(NtBu)2H", "ωB97M-V": 25.2}]}]}